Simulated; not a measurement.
{"formula": "VAlB", "space_group": "Cmcm", "property": "electric field gradients and quadrupole couplings", "method": {"name": "r²SCAN", "program": "dft", "known_error": "In our tests on 74 crystals, none a known magnet or with a U, 83 quadrupole couplings lay typically 10% from the measured ones, but small ones can be far off, and in four salts with nearly degenerate d orbitals Fe's Mössbauer splittings were mostly 1.6 to 3 times too large."}, "notes": ["The gradients are for atoms at rest. Vzz is the tensor's principal value of largest size. A coupling is the size of eQVzz/h, for the isotope's tabulated quadrupole moment Q (Stone, IAEA, INDC(NDS)-0833, 2021).", "The gradients are those of the magnetic state, whose order, uneven filling of the orbitals or slight distortion can give a site a gradient or an asymmetry that the structure's symmetry forbids. Where it makes a site's atoms differ, the largest is given. An NQR line leaves out the hyperfine field of that order, which would split it."], "caution": "Some of these results are doubtful; see the notes after them.", "structure": {"cell": {"a": 3.075, "b": 14.08, "c": 3.002}, "sites": [["V", "4c", 0, 0.0834, 0.25], ["Al", "4c", 0, 0.3063, 0.25], ["B", "4c", 0, 0.4677, 0.25]], "relaxed_in": "r²SCAN", "starting_structure": "a calculated one from the Alexandria database"}, "values": {"sites": {"V": {"Vzz_1e21_V_per_m2": -1.73, "asymmetry": 0.1, "isotope": "51V", "quadrupole_coupling_size_MHz": 2.17, "highest_NQR_line_MHz": 0.465}, "Al": {"Vzz_1e21_V_per_m2": -0.95, "asymmetry": 0.05, "Vzz_axis": "along b (towards a neighbouring B)", "isotope": "27Al", "quadrupole_coupling_size_MHz": 3.36, "highest_NQR_line_MHz": 1.01}, "B": {"Vzz_1e21_V_per_m2": 0.42, "asymmetry": 0.4, "isotope": "11B", "quadrupole_coupling_size_MHz": 0.411, "highest_NQR_line_MHz": 0.211}}}, "ground_state": {"method": "r²SCAN", "program": "dft", "energy_above_hull_meV_per_atom": 45, "magnetic_order": "ferromagnetic", "kind_of_order_is_decided_in_this_method": false}, "notes_on_the_results": {"notes": ["By Löwdin's projections, Al's p orbital along the axis of Vzz holds 0.76 electrons, and the two across it 0.74 each on average. These counts move charge from anions to cations, so they compare only between sites with like neighbours, and to about 0.03 electron. In our tests an imbalance of under 0.2 electron followed the gradient poorly.", "At V and B, a coarser mesh of k-points may change the gradient by up to a quarter, or by 0.04 × 10²¹ V/m² where it is small.", "The remaining notes are on the crystal's structure and ground state.", "The magnetic order is undecided, since the lowest states are too close to rank with confidence. DFT often gives a metal weak moments that the real one lacks, so this one's may not be real."]}, "run_times": {"this_property": ["r²SCAN single point with electric field gradients, 2 runs (6 atoms, spin-polarised): 28 s (2,880 k-points) and 48 s (6,080 k-points) on 16 vCPUs (AMD EPYC).", "r²SCAN single point (6 atoms, 1,280 k-points, spin-polarised): 49 s on 4 vCPUs (AMD EPYC).", "Together these used 24 vCPU-minutes."]}}